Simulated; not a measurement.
{"formula": "Ni2Sc3B2N3", "space_group": "I4/mmm", "property": "optical response and colour of a metal", "method": {"name": "r²SCAN", "program": "dft", "known_error": "In our tests on 21 metals, its reflectance near 633 nm missed the measured one by 4 percentage points in the median, but by 19 to 28 in copper, TiN and AuAl₂, and in an earlier test by 38 in VN."}, "notes": ["The spectrum is that of independent particles, without local fields or spin–orbit coupling. The free electrons' damping isn't calculated, but taken as 0.1 eV. The transitions between bands are smeared by 0.1 eV, and their lifetimes, which would smooth peaks and dips, are left out.", "A reflectance is a flat surface's at normal incidence, and the colour is that of its mirror reflection in daylight. They and ε are means over polarisations. The film is free-standing and has that mean ε, and the sunlight is AM1.5G. The sphere is far smaller than the wavelength, and a value for a range is a mean over photon energy. The dip is the lowest clear local minimum from 390 to 750 nm, and its place is only rough.", "The lowest plasmon is taken as the first energy at which ε₁ rises through zero with an ε₂ under 2, or under 5 if that zero is sharp. The strongest peak of energy loss can lie far higher. Over 8 eV ε₁ often grazes zero, so the plasmon can be many eV wide, and another zero could have counted. Its energy hasn't been tested against measurement."], "structure": {"cell": {"a": 3.276, "c": 19.261}, "sites": [["Ni", "4d", 0, 0.5, 0.25], ["Sc", "2a", 0, 0, 0], ["Sc", "4e", 0, 0, 0.3833], ["B", "4e", 0, 0, 0.1857], ["N", "2b", 0, 0, 0.5], ["N", "4e", 0, 0, 0.1108]], "relaxed_in": "r²SCAN", "starting_structure": "a calculated one from the Alexandria database"}, "values": {"unscreened_plasma_energy_of_free_electrons_eV": 3.95, "least_unscreened_plasma_energy_over_polarisations_eV": 2.82, "polarisation_of_plasmon_and_onset": "across c", "lowest_plasmon_eV": 11.63, "interband_onset_eV": null, "reflectance_percent": {"450 nm": 33, "550 nm": 34, "633 nm": 25, "650 nm": 24}, "permittivity_at_633_nm": {"ε1": 6.0, "ε2": 4.8}, "dip_in_reflectance": {"wavelength_nm": 650, "reflectance_percent": 24}, "interband_ε2": {"0.5 eV": 21, "0.75 eV": 14, "1 eV": 9.9, "1.25 eV": 9.3, "1.5 eV": 7.0, "2 eV": 4.9, "3 eV": 9.3, "5 eV": 6.0}, "colour_CIELAB": {"L*": 63, "a*": -5, "b*": -2, "C*": 5}, "sunlight_absorbed_by_an_opaque_piece_percent": 58, "daylight_through_a_10_nm_film_percent": 46, "width_of_hyperbolic_range_eV": 0.0, "absorption_of_a_small_sphere_in_water_um2_per_um3": {"400 to 700 nm": 13, "700 to 1350 nm": 14}, "mean_interband_ε2_from_800_to_2500_nm": 11}, "ground_state": {"method": "r²SCAN", "program": "dft", "energy_above_hull_meV_per_atom": 27, "magnetic_order": "none"}, "notes_on_the_results": {"notes": ["The free electrons' plasma energy is 3.95 eV (4.4 across c and 2.8 along c). The plasmon is given for light polarised across c, where the crystal conducts best. That polarisation's ε₁ first rises through zero at 1.68 eV, but with an ε₂ of 5.9 that is too damped to count as a plasmon. The lowest zero that is sharp, or has little loss, is the plasmon at 11.63 eV.", "Up to 8 eV, the mean ε₂ of the transitions between bands has local peaks of 10 at 3.2 eV and 9.0 at 4.4 eV. For light polarised across c, the ε₂ of the transitions between bands is already over 1 at 0.3 eV, the lowest energy that is looked at, so no onset is given. A clear window, in which it stays under 1 just above the plasmon, is looked for only where the plasmon lies under 5 eV.", "At 633 nm, by axis, ε is 4.1 + 4.2i across c and 9.8 + 6.1i along c. Depending on the polarisation, it reflects 21% across c and 32% along c, a contrast of 10 points by the unrounded values.", "Between 0.5 and 5 eV, a small sphere of it in water absorbs with its most prominent peak at 1.68 eV, where its cross-section for each volume is 18 μm² per μm³ and ε is −0.01 + 5.9i for the polarisation that absorbs most. By 5 eV that cross-section has risen further, to 47. The sphere's plasmon needs ε₁ near −3.5 and a small ε₂.", "From 7.45 eV to 8 eV, the highest that is looked at, ε₁ is negative for one polarisation and positive for another, and that is the widest of several such stretches. But to count as hyperbolic it has to be larger in size than ε₂ in both, and no such range is 0.05 eV wide. Within that stretch it comes nearest at 7.60 eV, where ε is −0.45 + 5.8i across c and 1.8 + 6.4i along c."]}, "run_times": {"this_property": ["r²SCAN single point with independent-particle optics (10 atoms, 675 k-points, 107 bands, k·p interpolation between the k-points): 43 s on 4 vCPUs (AMD EPYC)."]}}